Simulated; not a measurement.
{"film": "amorphous In–Ga–Zn oxide (In:Ga:Zn = 1:1:4)", "defect": "two H in an oxygen vacancy", "series": "Pairs of H in oxygen vacancies in amorphous In–Ga–Zn oxide (In:Ga:Zn = 1:1:4), from site to site", "method": "Plane-wave PAW DFT in our DFT code, at the one k-point (¼, ¼, ¼) and at the film's own fixed lattice. r²SCAN found the structures, with the middle of a smooth cutoff at 330 eV in the searches and then at 540 eV. HSE06, DD-PBE0 and HISS are single points at those structures, at 510 eV. DD-PBE0 has 1/ε∞ = 0.272 of exact exchange, by the film's calculated ε∞, and HISS is a double range-separated hybrid. An even number of electrons was relaxed without spin, and then tested for a lower magnetic state in r²SCAN, but in the hybrids only at saddles with a narrow gap. \"HSE06, relaxed\" is no single point, but has each structure converged again in HSE06. At each charge DFT relaxed starting structures about the site, and for a full shell that stayed there a learned potential proposed more. The lowest form at the site was taken, which needn't be the lowest in the cell. Where hops were searched, it then settled, step by step, into any lower minimum that it reaches with its electrons kept, either over less than 0.2 eV or, if that minimum is no hop away, by a way no higher than its lowest hop. Values are for the settled form unless they say otherwise. At charge 0 only forms with both H on metals were searched, and others may lie lower. At +2, which was searched less widely, the pair is H₂, or one H on metal with a hydroxyl near it. A formation energy has the Fermi level at the conduction edge, counts O from ½O₂ and H from ½H₂ at rest, and has Kumagai and Oba's correction for a charge's images. A level (q/q′) is the Fermi level at which those charges tie. Levels are counted from the same method's conduction edge in the perfect cell, with its atoms at rest, so a negative one is in the gap and a positive one in the band. That edge is at Γ, from a 2×2×2 mesh. Electrons that spread over more than a quarter of the atoms are the band's, and give no value. Atoms' shares and charges, lengths and harmonic wavenumbers are r²SCAN's. A free energy adds the ideal gas and three modes for each atom that comes or goes, and no other change in the film's vibrations or edges. To see whether the glass itself had relaxed, each full shell's form was undone, with any missing O put back in the best of up to 25 holes. A form one hop away wasn't, and may include such a gain. It's the end of one of the lowest few hops, and others may end lower. In, Ga and Zn count as bonded to O within 2.65, 2.35 and 2.5 Å, and to H within 2.45, 2.2 and 2.25. A bond to O is broken or made if it passes that by 0.15 Å on both sides. Coordinates are in Å from the O, the vacant site, the H or the middle of two H.", "film's_making": "The film is modelled by 6 cubic, periodic and stoichiometric cells of 156 atoms, with no surface and no hydrogen of their own. A learned potential cooled each from a melt, at 10 K/ps from 1,900 to 700 K, at no pressure. 2 more of this film's cells were dropped for beginning to crystallise. r²SCAN relaxed the cells to zero pressure, though a cube keeps a shear stress of about 1 GPa, and aged them: it put a vacancy (neutral, and +2) or a proton at each O, or a hydride beside each metal atom, relaxed, undid that and relaxed again, and kept any form that was over 0.04 eV lower with no O–O or metal–metal bond. A wider search can still find lower ones. A sputtered or ALD film isn't made so, and its structure may differ.", "known_errors": "At 34 sites r²SCAN's search was repeated with twice the effort and another seed. Of their 60 forms, 49 kept their energy within 0.05 eV. Seven came out lower, by up to 0.4 eV (about 30% of r²SCAN's gap), and four higher, by up to 0.75. Forms in five compositions were relaxed again in cells eight times as large, in r²SCAN at the lower cutoff and with no new search. Some bare vacancies then gave their electrons to the band, and fell by 0.4 to 1.5 eV (30% of r²SCAN's gap or more), so the small cell can hold forms that a film wouldn't. They were all three neutral ones whose filled level lay within 0.3 eV of the conduction edge, three of 13 from there to 0.7, and seven of nine at +1 within 0.6, but none of 13 deeper forms. With electrons kept at the defect, 39 levels moved by 0.05 eV (root mean square; 4% of that gap), and 81 formation energies by 0.06, but 20 others, in which more than five atoms move over 0.5 Å, by 0.18 (15%). At the same structures, 16 r²SCAN levels differed in VASP by 0.04 eV, and 40 formation energies by 0.07 (root mean squares; 3 and 5% of the gap). From each method's conduction edge, 29 levels lay on average 0.57 eV higher in r²SCAN than in the RPA with G₀W₀'s edge, and 0.40 higher in HSE06 (19 and 14% of G₀W₀'s gap). DD-PBE0's and HISS's differed from the RPA's by 2 and 5% of it (root mean squares), though their gaps are 17% wider.", "lab_check": "We found no measured thermodynamic level or formation energy of this defect in an amorphous film, so those and their trends with composition are unchecked. HSE06's gap of amorphous InGaZnO₄ is 21% under measured ones, and DD-PBE0's and HISS's are 8 to 9% over.", "cell": {"atoms": "In12 Ga12 Zn48 O84", "side_Å": 12.55, "film's_density_g/cm³": 5.7}, "site": "cell 5, site 107 (InGaZn2), an O that was chosen at random, apart from its cell's others", "that_O_in_the_perfect_film": {"its_metals_(and_how_many_O_each_has)": "Ga at 1.84 Å (4 O), Zn at 1.99 Å (4 O), In at 2.18 Å (5 O), Zn at 2.25 Å (5 O)", "Bader_charge_e": -1.3, "electron's_potential_energy_over_the_mean_at_O_eV": -0.24}, "cell's_gap_eV": {"r²SCAN": 1.16, "HSE06": 2.33, "DD-PBE0": 3.24, "HISS": 3.21, "HSE06, relaxed": 2.36}, "calculated_static_permittivity_in_the_correction": 12.2, "charges": [{"charge": "+2", "starting_structures": "31, of which 3 went to another place or bonding", "hydrogen_is": "one H on metal and a hydroxyl", "hydrogen": [{"nearest_O_Å": 2.834, "its_metals": "Ga at 1.63 Å (3 O), Zn at 1.80 Å (3 O)", "other_H_Å": 2.675, "Bader_charge_e": -0.45}, {"nearest_O_Å": 0.968, "next_O_Å": 2.73, "between_those_O_Å": 3.07, "nearest_O's_metals": "Zn at 2.05 Å (4 O), Zn at 2.08 Å (4 O), In at 2.48 Å (5 O)", "other_H_Å": 2.675, "Bader_charge_e": 0.56}], "from_the_chosen_site_Å": 1.27, "film's_change": {"furthest_move": "Zn by 1.42 Å", "move_over_0.5_Å": "2 Zn and 1 O", "bonds_broken": "2 Zn–O", "bonds_made": "2 Zn–O"}, "atoms_within_3.5_Å_xyz": "H -1.03 -0.17 0.83; H 1.03 0.17 -0.83; O 1.66 0.69 -0.29; Ga -1.42 1.39 0.58; O -1.00 1.96 -1.17; Zn 2.37 -0.78 0.95; Zn -0.73 -0.74 2.52; O -0.27 -2.73 -0.53; O 1.18 -1.12 2.44; O -0.61 2.51 1.82; In -2.09 -2.08 -1.18; In 0.85 2.90 -1.06; O -1.62 -0.90 -2.76", "H's_wavenumbers_cm⁻¹": [3723, 1637, 954, 892, 651, 615], "formation_energy_eV": {"r²SCAN": 2.82, "HSE06": 3.12, "DD-PBE0": 3.93, "HISS": 4.16}, "of_which_the_images'_correction_in_r²SCAN_eV": 0.46, "to_add_for_a_free_energy_eV": {"for its O, against 0.2 bar of O₂": {"100 °C": -0.39}, "for its H, against 0.05 bar of H₂": {"100 °C": 0.76}, "note": "Those two gases can't be in equilibrium together. In H₂, water sets a far lower potential for O, which wasn't calculated."}}, {"charge": "+1", "starting_structures": "2, of which 1 trapped their charge elsewhere in the film and 1 gave electrons to the conduction band", "no_form": "r²SCAN found none here, and the hybrids weren't tried."}, {"charge": "0", "starting_structures": "39", "hydrogen_is": "two H on metals", "hydrogen": [{"nearest_O_Å": 2.798, "its_metals": "Ga at 1.63 Å (3 O), Zn at 1.84 Å (3 O)", "other_H_Å": 2.74, "Bader_charge_e": -0.47}, {"nearest_O_Å": 2.277, "its_metals": "In at 1.78 Å (4 O), In at 2.10 Å (4 O), Zn at 2.19 Å (4 O)", "other_H_Å": 2.74, "Bader_charge_e": -0.43}], "from_the_chosen_site_Å": 1.16, "film's_change": {"furthest_move": "Zn by 0.32 Å"}, "H's_wavenumbers_cm⁻¹": [1660, 1641, 920, 892, 678, 607], "formation_energy_eV": {"r²SCAN": 3.73, "HSE06": 3.59, "DD-PBE0": 3.6, "HISS": 3.79, "HSE06, relaxed": 3.59}, "a_lower_form_one_hop_away": {"hop": "from two H on metals to one H on metal and a hydroxyl", "barrier_in_r²SCAN_eV": 1.4, "formation_energy_eV": {"r²SCAN": 3.38, "HSE06": 3.14, "DD-PBE0": 3.16, "HISS": 3.42, "HSE06, relaxed": 3.14}}, "to_add_for_a_free_energy_eV": {"for its O, against 0.2 bar of O₂": {"100 °C": -0.39}, "for its H, against 0.05 bar of H₂": {"100 °C": 0.63, "250 °C": 0.87}, "note": "Those two gases can't be in equilibrium together. In H₂, water sets a far lower potential for O, which wasn't calculated."}}], "level_(+2/0)_from_the_conduction_edge_eV": {"r²SCAN": 0.46, "HSE06": 0.24, "DD-PBE0": -0.17, "HISS": -0.19}, "that_level_with_the_lower_forms_one_hop_away_eV": {"r²SCAN": 0.28, "HSE06": 0.01, "DD-PBE0": -0.39, "HISS": -0.37}, "stable_charge_at_the_conduction_edge,_before_any_hop": {"r²SCAN": "+2", "HSE06": "+2", "DD-PBE0": "0", "HISS": "0"}, "those_methods_agree_on_it": false, "formation_energy_of_this_site's_vacancy_with_no_H,_before_any_settling_elsewhere,_by_charge_eV": {"+2": {"r²SCAN": 4.0, "HSE06": 4.26, "DD-PBE0": 5.08, "HISS": 5.3, "HSE06, relaxed": 4.27}, "0": {"r²SCAN": 4.0, "HSE06": 3.84, "DD-PBE0": 3.91, "HISS": 4.35, "HSE06, relaxed": 3.84}}, "energy_of_filling_it_from_H₂,_for_each_H,_with_electrons_at_the_conduction_edge_eV": {"from charge 0 to 0": {"r²SCAN": -0.13, "HSE06": -0.13, "DD-PBE0": -0.16, "HISS": -0.28, "HSE06, relaxed": -0.12}, "from charge +2 to 0": {"r²SCAN": -0.13, "HSE06": -0.34, "DD-PBE0": -0.74, "HISS": -0.76, "HSE06, relaxed": -0.34}}, "repeats": [{"method": "Exact exchange with RPA correlation in our DFT code, on r²SCAN's orbitals, with a screening cutoff of 200 eV and at the same k-point and structures. The program warns of so coarse a mesh, but in one InGaZnO₄ cell a 2×2×2 one moved a level and two barriers by under 0.01 eV (about 1% of a barrier). The gap and the edge are G₀W₀'s, on r²SCAN, with a 2×2×2 mesh and a screening cutoff of 100 eV, and the images' correction is r²SCAN's.", "cell's_gap_eV": 2.8, "level_(+2/0)_from_the_conduction_edge_eV": -0.16}], "notes": ["At charge +2, relaxing in HSE06 led to another structure, with a move of 0.6 Å, so that has no value."], "note_on_the_runs": "A run of rough relaxations has up to four, with the time of all and the steps of the longest.", "run_times": ["rough r²SCAN relaxations of a search, in our DFT code, 23 runs (156 to 157 atoms): 44 to 541 s each on 8 vCPUs (AMD EPYC, Intel Xeon).", "relaxations with a learned potential, and not DFT, 2 runs (157 atoms): 6 to 8 s each on one shared H100.", "r²SCAN relaxation and single point, in our DFT code, 2 runs (157 atoms): 212 to 249 s each on 8 vCPUs (AMD EPYC).", "single points in HSE06, DD-PBE0, HISS, with the search for lower states, in our DFT code, 3 runs (156 to 157 atoms): 34 to 50 s each on one H200.", "HSE06 relaxation and single point, in our DFT code, 3 runs (156 to 157 atoms): 18 to 30 s each on one H200.", "r²SCAN force constants by finite differences, in our DFT code, 3 runs (156 to 157 atoms): 258 to 703 s each on 8 vCPUs (AMD EPYC).", "the molecule O₂ in each method, in our DFT code (2 atoms): 50 s on one H200.", "the molecule H₂ in each method, in our DFT code (2 atoms): 51 s on one H200.", "single point with r²SCAN, then GW, in our DFT code (156 atoms): 33 s on one H200.", "single point with r²SCAN, then the RPA, in our DFT code, 2 runs (157 atoms): 76 to 84 s each on one H200.", "r²SCAN relaxation and single point, in our DFT code (156 atoms): 14 s on one H200.", "single points in r²SCAN, HSE06, DD-PBE0, HISS, with the search for lower states, in our DFT code (156 atoms): 105 s on one H200.", "single points in HSE06, with the search for lower states, in our DFT code (156 atoms): 33 s on one H200."]}